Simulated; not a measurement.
{"formula": "GeRuTe", "space_group": "P2_1/c", "property": "relaxed structure and formation energy", "method": {"name": "r²SCAN", "program": "dft", "known_error": "On compounds other than oxides and halides in our tests, it missed measured formation enthalpies by 0.06 eV per atom and volumes by 1.6% on average. Its competing phases and elements may have used any of our builds. Put on one zero, their energies agreed within 0.13 meV per atom in nine of ten, but about one magnetic run in fifty ended in another state."}, "notes": ["A learned potential took the relaxation's first steps, and DFT finished it. No distortion of lower symmetry was looked for, except any that an order of spins or orbitals brings, so the crystal may be unstable against one.", "The values with spin–orbit coupling rest on a further run, with no atom moved. All the others leave it out.", "The hull is built from a list of measured and predicted phases of these elements, in the same method. Most of those were relaxed by a learned potential and then loosely by DFT, which in a few left the potential's cell as it was.", "In our tests the cohesive energies of 22 transition metals missed by 0.4 eV per atom on average, and a compound carries its elements' errors in proportion.", "The formation energy is relative to diamond Ge, hcp Ru and trigonal Te.", "Our list of phases has no other structure of this formula, so none was compared."], "caution": "Some of these results are doubtful; see the notes after them.", "values": {"formation_energy_eV_per_atom": -0.264, "energy_above_hull_meV_per_atom": 71, "cohesive_energy_eV_per_atom": 4.41, "band_gap_eV": 0.39, "gap_is_direct": false, "least_direct_gap_eV": 0.63, "density_g_per_cm3": 8.6, "volume_Å3_per_atom": 19.4, "magnetic_order": "none", "formation_energy_with_spin_orbit_eV_per_atom": -0.258, "band_gap_with_spin_orbit_eV": 0.4, "least_direct_gap_with_spin_orbit_eV": 0.64, "dimensions_of_bonding": 3, "is_polar": false, "nearest_neighbours_Å": {"Ge–Ru": 2.47, "Ru–Te": 2.61}, "neighbours": {"Ge": "3 Ru (1 at 2.47, 1 at 2.51 and 1 at 2.55 Å) and 5 Te at 2.79 to 3.47 Å [1 more Te at 3.76 Å]", "Ru": "3 Ge (1 at 2.47, 1 at 2.51 and 1 at 2.55 Å), 3 Te (1 at 2.61, 1 at 2.63 and 1 at 2.65 Å) and 2 Ru at 3.11 and 3.12 Å", "Te": "3 Ru (1 at 2.61, 1 at 2.63 and 1 at 2.65 Å) and 5 Ge at 2.79 to 3.47 Å"}, "shortest_distances_of_other_pairs_Å": {"Ge–Ge": 3.47}, "lowest_mixture_of_other_formulas": [{"formula": "RuTe2", "space_group": "Pnnm", "share_of_atoms": 0.5, "formation_energy_eV_per_atom": -0.398, "structure_is_from": "the Materials Project"}, {"formula": "Ru2Ge3", "space_group": "Pbcn", "share_of_atoms": 0.417, "formation_energy_eV_per_atom": -0.326, "structure_is_from": "the Materials Project"}, {"formula": "Ge", "share_of_atoms": 0.083}], "energy_above_that_mixture_meV_per_atom": 71}, "structure": {"cell": {"a": 6.218, "b": 6.501, "c": 6.538, "beta": 118.25}, "sites": [["Ge", "4e", 0.148, 0.1611, 0.2948], ["Ru", "4e", 0.2465, 0.0013, 0.9922], ["Te", "4e", 0.3361, 0.6213, 0.1601]], "relaxed_in": "r²SCAN", "before_relaxation": {"source": "a calculated one from the Alexandria database", "space_group": "P2_1/c", "cell": {"a": 6.236, "b": 6.536, "c": 6.581, "beta": 118.04}, "sites": [["Ge", "4e", 0.1466, 0.1646, 0.2926], ["Ru", "4e", 0.2473, 0.0001, 0.9927], ["Te", "4e", 0.3361, 0.6205, 0.1585]]}}, "notes_on_the_results": {"notes": ["With a gap as narrow as this crystal's, r²SCAN can put the wrong valley lowest, as it does in Ge.", "Through its 5 Te, Ge shares edges with 7 Ge and 2 Ru, and corners with 6 Ge (Ge–Te–Ge 120 to 167°) and 11 Ru. Through its 3 Te, Ru shares edges with 2 Ge and 1 Ru, and corners with 11 Ge and 4 Ru (Ru–Te–Ru 123 to 124°).", "No moments survive from a start with parallel spins.", "The band gap is indirect, from a point near k = (0.33, 0.5, 0.33) to a point near k = (0.53, 0, −0.27). The least direct gap lies at a point near k = (0.39, 0, 0.24). Here k is in the reciprocal axes of the conventional cell.", "In r²SCAN, a gap as narrow as this crystal's is often half the real one, or less."]}, "run_times": {"relaxation_and_ground_state": ["The learned potential PET-MAD, first guess at the structure, which DFT may not use (12 atoms): 13 s on 4 vCPUs (AMD EPYC).", "r²SCAN single point, 4 runs (12 atoms): from 9 s (60 k-points) to 24 s (192 k-points) on 4 vCPUs (AMD EPYC), summing to 67 s.", "r²SCAN relaxation (12 atoms, 96 k-points, 7 steps): 19 s on 16 vCPUs (AMD EPYC).", "r²SCAN single point with band energies, 2 runs (12 atoms, 5×5×5 k-mesh): 10 s (bands at 54 k-points) and 12 s (bands at 170 k-points) on 16 vCPUs (AMD EPYC).", "r²SCAN single point with band energies, 2 runs (12 atoms, 5×5×5 k-mesh): 16 s (bands at 26 k-points) and 16 s (bands at 6 k-points) on 4 vCPUs (AMD EPYC).", "r²SCAN+SOC single point with band energies (12 atoms, 60 k-points, bands at 15 k-points): 14 s on 16 vCPUs (AMD EPYC).", "Together these used 22 vCPU-minutes."]}}